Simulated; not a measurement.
{"formula": "CaFeO3", "space_group": "P2_1/c", "property": "band gap", "method": {"name": "HSE06, without phonons or spin–orbit coupling", "program": "dft", "known_error": "In our tests on 44 magnetic insulators of 3d metals, HSE06 missed the measured gap, mostly an edge of absorption, by 0.7 eV on average, and was usually too wide."}, "notes": ["Those differ slightly, which adds to the error of any difference between the runs, and can by itself fail a check.", "The least direct gap is taken within one spin.", "HSE06's band edges were sought on its k-mesh, at points where the ground state's bands lie at or near their edges, and where its own levels pointed to a narrower gap. So a place that symmetry doesn't fix is usually taken from those bands, and is only rough.", "HSE06 can hold up moments and open a false gap in a compound that is really a metal, as many with one d electron or a mixed valence are.", "Coordinates of k are in the reciprocal axes of the conventional cell.", "The remaining notes are on the crystal's structure and ground state.", "The measured crystal that matches it was made under high pressure, and may be only metastable at normal pressure.", "r²SCAN+U can choose the wrong magnetic order, or give one to a crystal that really has none."], "caution": "The crystal's structure or ground state is in some doubt; see the notes after the results.", "values": {"band_gap_eV": 0.17, "gap_type": "indirect", "valence_top_at": "zone-boundary point k = (0.5, 0, 0)", "conduction_bottom_at": "near k = (0, 0, 0.29)", "least_direct_gap_eV": 0.68, "least_direct_gap_at": "zone-boundary point k = (0, 0.5, 0.5)", "sizes_of_the_largest_moments_within_atomic_spheres_μB": {"Fe": 3.74}}, "measured": ["Measured: ordered moment 3.5 μB (for Fe, the larger of two sites' moments, by neutron diffraction)."], "structure": {"cell": {"a": 5.311, "b": 5.363, "c": 9.204, "beta": 125.19}, "sites": [["Ca", "4e", 0.2421, 0.0401, 0.75], ["Fe", "2a", 0, 0, 0], ["Fe", "2d", 0.5, 0, 0.5], ["O", "4e", 0.1724, 0.2157, 0.4632], ["O", "4e", 0.2478, 0.7102, 0.4634], ["O", "4e", 0.3171, 0.0139, 0.247]], "relaxed_in": "r²SCAN+U (U = 2.5 eV on Fe)", "starting_structure": "a calculated one from the Materials Project"}, "ground_state": {"method": "r²SCAN+U", "program": "dft", "energy_above_hull_meV_per_atom": 0, "band_gap_eV": 0.0, "magnetic_order": "ferromagnetic"}, "notes_on_the_results": {"notes": ["Both edges belong to the majority spin.", "The remaining notes are on the crystal's structure and ground state.", "The crystal's structure is within 0.1 Å of space group Pnma.", "The crystal comes out as a metal with its U, which suits insulators: a U favours moments, and an order of charges or orbitals that would open a gap can be missed."]}, "run_times": {"this_property": ["HSE06 single point with band energies, 2 runs (20 atoms, 64 k-points, spin-polarised): 76 s (bands at 5 k-points) and 99 s (bands at 6 k-points) on 16 vCPUs (AMD EPYC).", "PBEsol+U single point, 6 runs (20 atoms, 12 k-points, spin-polarised): 7 to 10 s each on 4 vCPUs (AMD EPYC), summing to 49 s.", "PBEsol+U search for the lowest filling of the orbitals (20 atoms, 12 k-points, spin-polarised, light settings): 62 s on 4 vCPUs (AMD EPYC).", "HSE06 single point with band energies (20 atoms, 64 k-points, bands at 6 k-points, spin-polarised): 6.5 min on 16 vCPUs (AMD EPYC).", "Together these used 2.6 vCPU-hours."]}}